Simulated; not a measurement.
{"film": "amorphous In–Sb oxide (In:Sb = 5:1)", "defect": "one H in an oxygen vacancy", "series": "Single H atoms in oxygen vacancies in amorphous In–Sb oxide (In:Sb = 5:1), from site to site", "method": "Plane-wave PAW DFT in our DFT code, at the one k-point (¼, ¼, ¼) and at the film's own fixed lattice. r²SCAN found the structures, with the middle of a smooth cutoff at 330 eV in the searches and then at 540 eV. HSE06, DD-PBE0 and HISS are single points at those structures, at 510 eV. DD-PBE0 has 1/ε∞ = 0.25 of exact exchange, by the film's calculated ε∞, and HISS is a double range-separated hybrid. An even number of electrons was relaxed without spin, and then tested for a lower magnetic state in r²SCAN, but in the hybrids only at saddles with a narrow gap. \"HSE06, relaxed\" is no single point, but has each structure converged again in HSE06. At each charge DFT relaxed starting structures about the site, and for a full shell that stayed there a learned potential proposed more. The lowest form at the site was taken, which needn't be the lowest in the cell. Where hops were searched, it then settled, step by step, into any lower minimum that it reaches with its electrons kept, either over less than 0.2 eV or, if that minimum is no hop away, by a way no higher than its lowest hop. Values are for the settled form unless they say otherwise. Only forms with the H on metal were searched, and a hydroxyl beside trapped electrons may lie lower, as one did by 1.1 eV in r²SCAN in a cell of amorphous SnO₂. Further electrons count as the defect's if a metal within 4.2 Å of the H has a good share of them, so their trap may be a new bond beside it. Some starts at −1 moved metals, an O or the H by 1 to 3 Å to make room for one, and how fast such a form arises is unknown. The learned potential followed up only the first round of those starts, and only where that gave a new or lower form. A formation energy has the Fermi level at the conduction edge, counts O from ½O₂ and H from ½H₂ at rest, and has Kumagai and Oba's correction for a charge's images. A level (q/q′) is the Fermi level at which those charges tie. Levels are counted from the same method's conduction edge in the perfect cell, with its atoms at rest, so a negative one is in the gap and a positive one in the band. That edge is at Γ, from a 2×2×2 mesh. Electrons that spread over more than a quarter of the atoms are the band's, and give no value. Atoms' shares and charges, lengths and harmonic wavenumbers are r²SCAN's. A free energy adds the ideal gas and three modes for each atom that comes or goes, and no other change in the film's vibrations or edges. To see whether the glass itself had relaxed, each full shell's form was undone, with any missing O put back in the best of up to 25 holes. A form one hop away wasn't, and may include such a gain. It's the end of one of the lowest few hops, and others may end lower. A metal counts as bonded to O and to H within 2.65 and 2.45 Å for In and 2.55 and 2.25 Å for Sb. A bond to O is broken or made if it passes that by 0.15 Å on both sides. Coordinates are in Å from the O, the vacant site, the H or the middle of two H.", "film's_making": "The film is modelled by 6 cubic and periodic cells of 160 atoms, with no surface and no hydrogen of their own. They're fully oxidised (In at +3, Sb at +5), so no cation dopes them, and they have no carriers. A learned potential cooled each from a melt, at 30 K/ps from 1,900 to 700 K, at no pressure. Its cations began mixed at random, and cells so small can't show whether they would separate. 4 more of this film's cells were dropped for an O–O bond. r²SCAN relaxed the cells to zero pressure, though a cube keeps a shear stress, mostly of 1 to 2 GPa, and aged them: it put a vacancy (neutral, and +2) or a proton at each O, or a hydride beside each metal atom, relaxed, undid that and relaxed again, and kept forms that were over 0.04 eV lower with no O–O or metal–metal bond. A wider search can still find lower ones. A sputtered or ALD film isn't made so, and its structure may differ.", "known_errors": "A random sample of defects was repeated, across some tens of amorphous oxides of In or Sn with various other cations. At the same structures, 34 r²SCAN levels differed in VASP by 0.03 eV, and 70 formation energies by 0.05 (root mean squares; 2 and 4% of the gap). From each method's conduction edge, 136 levels lay on average 0.53 eV higher in r²SCAN than in the RPA with G₀W₀'s edge, and 0.38 higher in HSE06 (20 and 14% of G₀W₀'s gap). DD-PBE0's and HISS's differed from the RPA's by 2 and 4% of it (root mean squares), though their gaps are 19 and 23% wider. None of those was a one-electron level, or that of a hydroxyl's own search. The following tests are of the same methods in amorphous In–Ga–Zn oxides, and not in this film. At 34 sites r²SCAN's search was repeated with twice the effort and another seed. Of their 60 forms, 49 kept their energy within 0.05 eV. Seven came out lower, by up to 0.4 eV (about 30% of r²SCAN's gap), and four higher, by up to 0.75. Forms in five compositions were relaxed again in cells eight times as large, in r²SCAN at the lower cutoff and with no new search. Some bare vacancies then gave their electrons to the band, and fell by 0.4 to 1.5 eV (30% of r²SCAN's gap or more), so the small cell can hold forms that a film wouldn't. They were all three neutral ones whose filled level lay within 0.3 eV of the conduction edge, three of 13 from there to 0.7, and seven of nine at +1 within 0.6, but none of 13 deeper forms. With electrons kept at the defect, 39 levels moved by 0.05 eV (root mean square; 4% of that gap), and 81 formation energies by 0.06, but 20 others, in which more than five atoms move over 0.5 Å, by 0.18 (15%). Those tests were made before starts that rearrange the film were added at −1. With about twice the starts, that form's energy then stayed within 0.05 eV at 11 of 16 sites, fell at two, by up to 0.7 eV (about half of r²SCAN's gap), and rose at three, by up to 0.5. In cells eight times as large, 20 forms with two electrons trapped beside one H were relaxed again too. Five of the nine whose filled level lay over r²SCAN's conduction edge or within 0.3 eV of it gave them to the band, but none of 11 deeper ones. With their electrons kept, their levels moved by 0.05 eV (root mean square; 3% of r²SCAN's gap).", "lab_check": "Nothing that this method gives for defects in this film has been checked against measurements. Against six measured amorphous oxides with Sn or Mg, HSE06's gaps were on average 31% too narrow, and HISS's and DD-PBE0's 12 and 15% off (root mean squares). What follows is of the same method in oxides of In, Ga and Zn alone. We found no measured thermodynamic level or formation energy of this defect in an amorphous film, so those and their trends with composition are unchecked. In crystalline ZnO, r²SCAN makes H on an O site a shallow donor, as is observed. Five of hydrogen's harmonic wavenumbers in crystalline ZnO and In₂O₃ were 5.3% from measured ones in r²SCAN (root mean square, with the stretches' anharmonicity taken out), which just misses our bar of 5%. This defect's two were 8% low and 5% high. HSE06's gap of amorphous InGaZnO₄ is 21% under measured ones, and DD-PBE0's and HISS's are 8 to 9% over.", "cell": {"atoms": "In50 Sb10 O100", "side_Å": 12.8, "film's_density_g/cm³": 6.74}, "site": "cell 3, site 106 (In2Sb), an O that was chosen at random, apart from its cell's others, but its defect then led to a lower form of the cell, in which it needn't be a typical one", "that_O_in_the_perfect_film": {"its_metals_(and_how_many_O_each_has)": "Sb at 1.96 Å (6 O), In at 2.11 Å (6 O), In at 2.11 Å (6 O)", "Bader_charge_e": -1.29, "electron's_potential_energy_over_the_mean_at_O_eV": 0.01, "atoms_within_3.5_Å_xyz": "O 0.00 0.00 0.00; Sb 1.45 -0.96 0.90; In 0.48 1.98 0.53; In -1.47 -1.49 -0.23; O 2.27 0.85 0.98; O 0.08 -2.45 1.05; O 2.02 -1.68 -0.84; O -2.56 -0.05 -1.22; O -0.48 2.53 -1.26; O 0.57 -0.61 2.81; O -0.82 2.07 2.25; O -2.41 -1.03 1.87; In -2.47 2.03 -1.00; In 0.91 1.86 -2.74"}, "cell's_gap_eV": {"r²SCAN": 1.03, "HSE06": 2.04, "DD-PBE0": 2.73, "HISS": 3.03, "HSE06, relaxed": 2.15}, "calculated_static_permittivity_in_the_correction": 16.4, "charges": [{"charge": "+1", "starting_structures": "28, of which 1 went to another place or bonding", "hydrogen_is": "H on metal", "hydrogen": [{"nearest_O_Å": 2.514, "its_metals": "Sb at 1.82 Å (5 O), In at 2.20 Å (5 O), In at 2.25 Å (5 O)", "Bader_charge_e": -0.46}], "from_the_chosen_site_Å": 0.23, "film's_change": {"furthest_move": "O by 1.01 Å", "move_over_0.5_Å": "2 O", "bonds_broken": "2 In–O", "bonds_made": "1 In–O"}, "atoms_within_3.5_Å_xyz": "H 0.00 0.00 0.00; Sb 1.39 -0.89 0.78; In -1.52 -1.54 -0.41; In 0.57 2.15 0.35; O 2.21 0.91 0.78; O 0.00 -2.39 0.84; O 1.85 -1.66 -0.95; O -0.31 2.21 -1.47; O 0.50 -0.56 2.60; O -2.35 0.00 -1.41; O -0.79 2.11 2.00; O -2.43 -1.00 1.63; In -2.35 2.07 -1.20", "H's_wavenumbers_cm⁻¹": [1492, 1076, 715], "formation_energy_eV": {"r²SCAN": 2.52, "HSE06": 2.46, "DD-PBE0": 2.78, "HISS": 3.07, "HSE06, relaxed": 2.53}, "of_which_the_images'_correction_in_r²SCAN_eV": 0.06, "a_lower_form_one_hop_away": {"hop": "from H on metal to a hydroxyl", "barrier_in_r²SCAN_eV": 0.49, "formation_energy_eV": {"r²SCAN": 1.95, "HSE06": 1.8, "DD-PBE0": 2.12, "HISS": 2.52, "HSE06, relaxed": 1.88}}, "to_add_for_a_free_energy_eV": {"for its O, against 0.2 bar of O₂": {"100 °C": -0.4}, "for its H, against 0.05 bar of H₂": {"100 °C": 0.32}, "note": "Those two gases can't be in equilibrium together. In H₂, water sets a far lower potential for O, which wasn't calculated."}}, {"charge": "0", "starting_structures": "6, of which 4 gave electrons to the conduction band", "hydrogen_is": "H on metal", "hydrogen": [{"nearest_O_Å": 2.551, "its_metals": "In at 1.91 Å (6 O), In at 1.92 Å (5 O)", "Bader_charge_e": -0.41}], "trapped_electrons": {"of_the_highest_filled_level": "Sb with 5 O has 20% (and gains 0.54 e)"}, "from_the_chosen_site_Å": 1.76, "film's_change": {"furthest_move": "O by 1.03 Å", "move_over_0.5_Å": "4 O and 1 In", "bonds_broken": "4 In–O", "bonds_made": "3 In–O"}, "trapped_electrons'_Kohn–Sham_level_eV": {"r²SCAN": 0.27, "HSE06": -0.13, "DD-PBE0": -0.77, "HISS": -0.67, "HSE06, relaxed": -0.31}, "formation_energy_eV": {"r²SCAN": 3.99, "HSE06": 3.97, "DD-PBE0": 3.99, "HISS": 4.45, "HSE06, relaxed": 4.0}}, {"charge": "−1", "starting_structures": "65, of which 37 gave electrons to the conduction band, 2 went to another place or bonding, 4 trapped their charge elsewhere in the film and 12 were passed over, as undoing such a form left the glass itself lower", "hydrogen_is": "H on metal", "hydrogen": [{"nearest_O_Å": 2.471, "its_metals": "In at 1.76 Å (4 O)", "Bader_charge_e": -0.41}], "trapped_electrons": {"of_the_highest_filled_level": "Sb with 4 O has 22% (and gains 1.09 e)"}, "from_the_chosen_site_Å": 2.56, "film's_change": {"furthest_move": "O by 0.79 Å", "move_over_0.5_Å": "3 O", "bonds_broken": "1 In–O and 1 Sb–O", "bonds_made": "2 In–O"}, "atoms_within_3.5_Å_xyz": "H 0.00 0.00 0.00; In -0.87 0.99 -1.16; O 0.44 2.30 0.80; In 2.15 1.06 0.78; O 2.58 -0.34 -0.73; O 0.36 0.29 2.77; O 0.11 -2.83 0.20; O 0.20 0.12 -2.86; In -1.23 1.49 2.16; O -2.23 1.96 0.43; In 1.84 -2.28 -0.66; O -2.20 -0.38 -2.08; Sb -0.60 -1.50 2.60; O 1.84 2.18 -1.77", "H's_wavenumbers_cm⁻¹": [1618, 752, 586], "trapped_electrons'_Kohn–Sham_level_eV": {"r²SCAN": -0.35, "HSE06": -0.99, "DD-PBE0": -1.66, "HISS": -1.65, "HSE06, relaxed": -1.1}, "formation_energy_eV": {"r²SCAN": 4.53, "HSE06": 4.17, "DD-PBE0": 3.87, "HISS": 4.12, "HSE06, relaxed": 4.12}, "of_which_the_images'_correction_in_r²SCAN_eV": 0.07, "to_add_for_a_free_energy_eV": {"for its O, against 0.2 bar of O₂": {"100 °C": -0.4}, "for its H, against 0.05 bar of H₂": {"100 °C": 0.3}, "note": "Those two gases can't be in equilibrium together. In H₂, water sets a far lower potential for O, which wasn't calculated."}}], "level_(+1/−1)_from_the_conduction_edge_eV": {"r²SCAN": 1.01, "HSE06": 0.85, "DD-PBE0": 0.55, "HISS": 0.53, "HSE06, relaxed": 0.79}, "that_level_with_the_lower_forms_one_hop_away_eV": {"r²SCAN": 1.29, "HSE06": 1.19, "DD-PBE0": 0.87, "HISS": 0.8, "HSE06, relaxed": 1.12}, "stable_charge_at_the_conduction_edge,_before_any_hop": {"r²SCAN": "+1", "HSE06": "+1", "DD-PBE0": "+1", "HISS": "+1", "HSE06, relaxed": "+1"}, "those_methods_agree_on_it": true, "notes": ["Adding this defect and undoing it lowered the cell by 0.84 eV in r²SCAN, so the search began again from the lower cell, in which the chosen O may have moved, and all values are counted from that.", "At charge 0, in r²SCAN, HSE06 and relaxed HSE06, the highest filled level lies over the conduction edge or within 0.6 eV of it, so in a larger cell the band may take its electrons.", "At charge −1, a start whose charge was trapped further off, and so doesn't count as this defect's, lay 0.1 eV lower in the search."], "note_on_the_runs": "A run of rough relaxations has up to four, with the time of all and the steps of the longest.", "run_times": ["rough r²SCAN relaxations of a search, in our DFT code, 87 runs (160 atoms): 49 to 2,360 s each on 4 vCPUs (AMD EPYC, Intel Xeon).", "relaxations with a learned potential, and not DFT, 4 runs (160 atoms): 6 to 12 s each on one shared H100.", "r²SCAN relaxation and single point, in our DFT code, 6 runs (160 atoms): 179 to 821 s each on 8 vCPUs (AMD EPYC, Intel Xeon).", "single points in HSE06, DD-PBE0, HISS, with the search for lower states, in our DFT code, 4 runs (160 atoms): 39 to 179 s each on one H100.", "HSE06 relaxation and single point, in our DFT code, 4 runs (160 atoms): 22 to 67 s each on one H100.", "r²SCAN force constants by finite differences, in our DFT code, 3 runs (160 atoms): 192 to 241 s each on 8 vCPUs (AMD EPYC, Intel Xeon).", "the molecule O₂ in each method, in our DFT code (2 atoms): 82 s on one H200.", "the molecule H₂ in each method, in our DFT code (2 atoms): 65 s on one H200.", "single points in r²SCAN, HSE06, DD-PBE0, HISS, with the search for lower states, in our DFT code (160 atoms): 115 s on one H100.", "single points in HSE06, with the search for lower states, in our DFT code (160 atoms): 38 s on one H100."]}